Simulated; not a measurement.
{"formula": "Ga3O3(PO4)", "space_group": "R3m", "property": "Seebeck coefficient against doping and temperature", "of": {"carriers": "holes"}, "method": {"name": "Boltzmann equation at a constant relaxation time, on r²SCAN's bands with spin–orbit coupling", "program": "The DFT code and BoltzTraP2 26.3.1"}, "notes": ["BoltzTraP2 interpolated the bands from 122 k-points that symmetry leaves distinct, and misses further points near the edges by about 2 meV.", "Each mass is that of one parabolic band with as many holes and the same conductivity or Seebeck coefficient.", "The values without an axis are for grains of all orientations side by side.", "While one sign of carrier conducts, the coefficient depends on how the relaxation time changes with energy, and not on its length. The second set of values has scattering in proportion to the density of states, which in doped crystals missed measurements by more, nearly always falling short, and sometimes had the wrong sign.", "Doping only moves the Fermi level in the static crystal's bands, which is crude at 10²¹ per cm³. Phonon drag and polarons are left out, and whether the crystal can be so doped or so heated isn't calculated.", "The remaining notes are on the crystal's structure and ground state.", "The gap in r²SCAN is typically 20 to 30% too narrow, by our tests."], "caution": "Some of these results are doubtful; see the notes after them.", "values": {"net_doping_per_cm3": [1e+18, 1e+19, 1e+20, 1e+21], "seebeck_coefficient_microvolt_per_K": {"300 K": [766, 568, 370, 176], "600 K": [837, 638, 440, 244], "900 K": [875, 677, 479, 281]}, "seebeck_coefficient_with_scattering_by_density_of_states_microvolt_per_K": {"300 K": [721, 523, 326, 139], "600 K": [794, 595, 397, 201], "900 K": [837, 639, 440, 243]}, "seebeck_coefficient_by_axis_microvolt_per_K": {"a": {"300 K": [779, 581, 383, 187], "600 K": [850, 652, 453, 257], "900 K": [887, 689, 491, 293]}, "c": {"300 K": [748, 550, 352, 160], "600 K": [814, 616, 417, 220], "900 K": [851, 652, 454, 256]}}, "conductivity_over_relaxation_time_1e18_per_ohm_m_s": {"300 K": [0.0085, 0.085, 0.85, 8.1], "600 K": [0.0064, 0.064, 0.64, 6.1], "900 K": [0.0048, 0.048, 0.47, 4.6]}, "conductivity_over_relaxation_time_by_axis_1e18_per_ohm_m_s": {"a": {"300 K": [0.0073, 0.073, 0.73, 7.3], "600 K": [0.0061, 0.061, 0.61, 5.9], "900 K": [0.0048, 0.048, 0.48, 4.7]}, "c": {"300 K": [0.011, 0.11, 1.1, 9.8], "600 K": [0.007, 0.07, 0.7, 6.4], "900 K": [0.0046, 0.046, 0.46, 4.3]}}, "fermi_level_below_the_valence_band_top_eV": {"300 K": [-0.17, -0.11, -0.05, 0.02], "600 K": [-0.4, -0.28, -0.16, -0.03], "900 K": [-0.65, -0.47, -0.29, -0.11]}, "conductivity_mass_in_electron_masses": {"300 K": [3.3, 3.3, 3.3, 3.5], "600 K": [4.4, 4.4, 4.4, 4.6], "900 K": [5.9, 5.9, 6.0, 6.2]}, "seebeck_mass_in_electron_masses": {"300 K": [8.3, 8.3, 8.2, 7.8], "600 K": [7.1, 7.1, 7.1, 7.0], "900 K": [6.4, 6.4, 6.4, 6.3]}, "highest_power_factor_over_relaxation_time_1e10_W_per_m_K2_s": {"300 K": 25, "600 K": 36, "900 K": 36}, "doping_at_that_power_factor_per_cm3": {"300 K": 1e+21, "600 K": 1e+21, "900 K": 1e+21}, "seebeck_coefficient_at_that_power_factor_microvolt_per_K": {"300 K": 176, "600 K": 244, "900 K": 281}, "gap_of_these_bands_eV": 4.21}, "structure": {"cell": {"a": 7.904, "c": 6.739}, "sites": [["Ga", "9b", 0.1299, 0.8701, 0], ["P", "3a", 0, 0, 0.5894], ["O", "3a", 0, 0, 0.8238], ["O", "9b", 0.207, 0.793, 0.772], ["O", "9b", 0.2265, 0.7735, 0.1965]], "relaxed_in": "r²SCAN", "starting_structure": "a measured one from the Crystallography Open Database"}, "ground_state": {"method": "r²SCAN", "program": "dft", "energy_above_hull_meV_per_atom": 0, "magnetic_order": "none"}, "notes_on_the_results": {"notes": ["The bands have a gap of 4.21 eV, against a gap of 4.21 eV without spin–orbit coupling.", "Within 0.3 eV of their top, the valence bands have maxima at the zone-boundary point k = (0.5, 0, 0.5) (3 valleys), at Γ (one valley, 0.01 eV lower), at a point near k = (0, 0, 0.57) (2 valleys, 0.10 eV lower), at a point near k = (0, 0.99, 0.26) (2 valleys, 0.22 eV lower) and further off at other points. Here k is in the reciprocal axes of the conventional cell. Valleys with a barrier of under 15 meV between them count as one.", "The highest power factor is sought among the dopings of 10¹⁷ to 10²¹ per cm³ that give the coefficient the carriers' own sign, and leave the Fermi level within 0.5 eV of the gap. At 300, 600 and 900 K it is still rising at one of those limits."], "on_the_method": {"known_error": "In our only tests with gaps over 1 eV in r²SCAN, on three oxides and TiCoSb, whose gaps reach 2.2 eV, it fell short of all 14 measured coefficients, typically by a third."}}, "run_times": {"this_property": ["r²SCAN+SOC single point with band energies, 3 runs (11 atoms, 100 k-points): from 9 s (bands at 22 k-points) to 14 s (bands at 85 k-points) on 16 vCPUs (AMD EPYC), summing to 35 s.", "BoltzTraP2, band interpolation and Boltzmann transport (11 atoms, 14 bands, 122 irreducible k-points): 7 s on 4 vCPUs (Intel Xeon).", "BoltzTraP2, band interpolation and search for valleys (11 atoms, 14 bands, 122 irreducible k-points): 3 s on 4 vCPUs (Intel Xeon).", "Together these used 10 vCPU-minutes."]}}